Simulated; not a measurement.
{"formula": "Sr2Ir3AgSb4", "space_group": "P-4m2", "property": "relaxed structure and formation energy", "method": {"name": "r²SCAN", "program": "our DFT code", "known_error": "On compounds other than oxides and halides in our tests, it missed measured formation enthalpies by 0.06 eV per atom and volumes by 1.6% on average. Its competing phases and elements may have used any of our builds. Put on one zero, their energies agreed within 0.13 meV per atom in nine of ten, but about one magnetic run in fifty ended in another state."}, "notes": ["A learned potential took the relaxation's first steps, and DFT finished it. No distortion of lower symmetry was looked for, except any that an order of spins or orbitals brings, so the crystal may be unstable against one.", "The values with spin–orbit coupling rest on a further run, with no atom moved. All the others leave it out. In our tests on six compounds, our DFT code and VASP differed by 0.01 eV per atom on average in the coupling's effect on the formation energy.", "The hull is built from a list of measured and predicted phases of these elements, in the same method. Most of those were relaxed by a learned potential and then loosely by DFT, which in a few left the potential's cell as it was.", "In our tests the cohesive energies of 22 transition metals missed by 0.4 eV per atom on average, and a compound carries its elements' errors in proportion.", "The states at the Fermi level are averaged over about 0.1 eV.", "A label such as Ir1 counts that element's sites, in the structure's order.", "The formation energy is relative to fcc Sr (ferromagnetic in r²SCAN, unlike the real metal; the moments lower that metal by about 8 meV per Sr atom), fcc Ir, fcc Ag and rhombohedral Sb.", "Our list of phases has no other structure of this formula, so none was compared."], "values": {"formation_energy_eV_per_atom": -0.549, "energy_above_hull_meV_per_atom": 83, "cohesive_energy_eV_per_atom": 4.35, "band_gap_eV": 0.0, "states_at_fermi_level_per_eV_per_atom": 0.48, "unenhanced_sommerfeld_coefficient_mJ_per_K2_per_mol_of_atoms": 1.14, "density_g_per_cm3": 9.74, "volume_Å3_per_atom": 22.95, "magnetic_order": "none", "formation_energy_with_spin_orbit_eV_per_atom": -0.537, "band_gap_with_spin_orbit_eV": 0.0, "states_at_fermi_level_with_spin_orbit_per_eV_per_atom": 0.49, "dimensions_of_bonding": 3, "is_polar": false, "nearest_neighbours_Å": {"Ir–Sb": 2.61, "Ag–Sb": 2.74, "Sr–Sb": 3.51}, "neighbours": {"Sr": "8 Sb (4 at 3.51 and 4 at 3.52 Å), 6 Ir (2 at 3.53 and 4 at 3.59 Å) and 2 Ag at 3.53 Å [1 more Sb at 4.07 Å]", "Ir1": "4 Sb at 2.74 Å, 4 Ag at 3.30 Å and 4 Sr at 3.53 Å", "Ir2": "5 Sb (1 at 2.61 and 4 at 2.63 Å) and 4 Sr at 3.59 Å", "Ag": "4 Sb at 2.74 Å, 4 Ir at 3.30 Å and 4 Sr at 3.53 Å", "Sb1 and Sb2": "4 Ir at 2.63 Å, 4 Sb at 3.30 Å and 4 Sr at 3.51 Å", "Sb3": "3 Ir (1 at 2.61 and 2 at 2.74 Å), 2 Ag at 2.74 Å and 4 Sr at 3.52 Å [1 more Sr at 4.07 Å]"}, "lowest_mixture_of_other_formulas": [{"formula": "IrSb2", "space_group": "P2_1/c", "share_of_atoms": 0.33, "formation_energy_eV_per_atom": -0.434, "structure_is_from": "the Materials Project"}, {"formula": "SrAgSb", "space_group": "P6_3/mmc", "share_of_atoms": 0.3, "formation_energy_eV_per_atom": -0.879, "structure_is_by_analogy": true}, {"formula": "Ir", "share_of_atoms": 0.19}, {"formula": "Sr5Sb4", "space_group": "Cmce", "share_of_atoms": 0.18, "formation_energy_eV_per_atom": -1.251, "structure_is_by_analogy": true}], "energy_above_that_mixture_meV_per_atom": 83}, "structure": {"cell": {"a": 4.669, "c": 10.526}, "sites": [["Sr", "2g", 0, 0.5, 0.2509], ["Ir", "1a", 0, 0, 0], ["Ir", "2g", 0, 0.5, 0.6159], ["Ag", "1b", 0.5, 0.5, 0], ["Sb", "1c", 0.5, 0.5, 0.5], ["Sb", "1d", 0, 0, 0.5], ["Sb", "2g", 0, 0.5, 0.8643]], "relaxed_in": "r²SCAN", "before_relaxation": {"source": "a calculated one from the Alexandria database", "space_group": "P-4m2", "cell": {"a": 4.687, "c": 10.656}, "sites": [["Sr", "2g", 0, 0.5, 0.2488], ["Ir", "1a", 0, 0, 0], ["Ir", "2g", 0, 0.5, 0.6171], ["Ag", "1b", 0.5, 0.5, 0], ["Sb", "1c", 0.5, 0.5, 0.5], ["Sb", "1d", 0, 0, 0.5], ["Sb", "2g", 0, 0.5, 0.8637]]}}, "notes_on_the_results": {"notes": ["No lower state came from starting with parallel or opposed spins."]}, "run_times": {"relaxation_and_ground_state": ["The learned potential PET-MAD, first guess at the structure, which DFT may not use (10 atoms): 11 s on 4 vCPUs (AMD EPYC).", "Our DFT code, r²SCAN single point, 6 runs (10 atoms): from 13 s (144 k-points, light settings) to 28 s (384 k-points) on 4 vCPUs (AMD EPYC), summing to 2.2 min.", "Our DFT code, r²SCAN single point, 3 runs (20 atoms, 72 k-points, spin-polarised, light settings): 20 to 25 s each on 16 vCPUs (AMD EPYC), summing to 67 s.", "Our DFT code, r²SCAN relaxation (10 atoms, 192 k-points, 5 steps): 19 s on 16 vCPUs (AMD EPYC).", "Our DFT code, r²SCAN single point with band energies (10 atoms, 196 k-points, bands at 121 k-points): 23 s on 16 vCPUs (AMD EPYC).", "Our DFT code, r²SCAN single point with density of states (10 atoms, 72 k-points, 576-point k-mesh for the density of states): 25 s on 4 vCPUs (AMD EPYC).", "Our DFT code, r²SCAN+SOC single point with density of states (10 atoms, 72 k-points, 576-point k-mesh for the density of states): 31 s on 16 vCPUs (AMD EPYC).", "Together these used 48 vCPU-minutes."]}}